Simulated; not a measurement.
{"formula": "LaOS", "space_group": "Cmce", "property": "relaxed structure and formation energy", "method": {"name": "r²SCAN", "program": "dft", "known_error": "On oxides and halides in our tests, it missed measured formation enthalpies by 0.07 eV per atom and volumes by 1% on average. Its competing phases and elements may have used any of our builds. Put on one zero, their energies agreed within 0.13 meV per atom in nine of ten, but about one magnetic run in fifty ended in another state."}, "notes": ["A learned potential took the relaxation's first steps, and DFT finished it. No distortion of lower symmetry was looked for, except any that an order of spins or orbitals brings, so the crystal may be unstable against one.", "The hull is built from a list of measured and predicted phases of these elements, in the same method. Most of those were relaxed by a learned potential and then loosely by DFT, which in a few left the potential's cell as it was.", "The formation energy is relative to double hcp La, O₂ molecules and orthorhombic S₈.", "The gap in r²SCAN is typically 20 to 30% too narrow, by our tests."], "structure": {"cell": {"a": 13.27, "b": 5.95, "c": 5.945}, "sites": [["La", "8d", 0.1612, 0, 0], ["O", "8e", 0.25, 0.2442, 0.25], ["S", "8f", 0, 0.1247, 0.625]], "relaxed_in": "r²SCAN", "before_relaxation": {"source": "a calculated one from the Materials Project", "space_group": "Pbcm", "cell": {"a": 5.95, "b": 5.946, "c": 13.332}, "sites": [["La", "8e", 0.2501, 0.0015, 0.0889], ["O", "4c", 0.0049, 0.25, 0], ["O", "4c", 0.5056, 0.25, 0], ["S", "4d", 0.1239, 0.6328, 0.25], ["S", "4d", 0.3745, 0.3818, 0.25]]}}, "values": {"formation_energy_eV_per_atom": -2.9, "energy_above_hull_meV_per_atom": 0, "cohesive_energy_eV_per_atom": 6.14, "band_gap_eV": 1.83, "gap_is_direct": false, "least_direct_gap_eV": 2.36, "density_g_per_cm3": 5.29, "volume_Å3_per_atom": 19.56, "magnetic_order": "none", "dimensions_of_bonding": 3, "is_polar": false, "nearest_neighbours_Å": {"S–S": 2.1, "La–O": 2.39}, "neighbours": {"La": "4 O (2 at 2.39 and 2 at 2.43 Å) and 4 S at 3.18 Å", "O": "4 La (2 at 2.39 and 2 at 2.43 Å)", "S": "1 S at 2.10 Å and 4 La at 3.18 Å"}, "shortest_distances_of_other_pairs_Å": {"La–La": 3.79}, "lowest_mixture_of_other_formulas": [{"formula": "La2O2S", "space_group": "P-3m1", "share_of_atoms": 0.417, "formation_energy_eV_per_atom": -3.46, "structure_is_from": "the Materials Project"}, {"formula": "LaS2", "space_group": "Pnma", "share_of_atoms": 0.333, "formation_energy_eV_per_atom": -2.15, "structure_is_from": "the Materials Project"}, {"formula": "La2O2(SO4)", "space_group": "C2/c", "share_of_atoms": 0.25, "formation_energy_eV_per_atom": -2.959, "structure_is_from": "the Materials Project"}], "energy_above_that_mixture_meV_per_atom": -2}, "measured": ["Measured at an unlisted temperature: a = 13.215 Å, b = 5.943 Å and c = 5.938 Å (Acta Crystallographica C 46, 1376, 1990; COD 1000280). The relaxed volume is 0.7% larger. In the measured cell, the relaxed fractional coordinates put every atom within 0.01 Å of its measured place.", "The measured optical gap is 2.56 eV, the onset of absorption within the sulphur pairs, at an unstated temperature, by diffuse reflectance, on a powder, taken here to be of the form with space group Cmce (Sasaki et al., Nature Communications, 2021).", "Measured: band gap 2.56 eV (powder, diffuse reflectance).", "Measured: volume 19.43 Å³/atom (diffraction)."], "notes_on_the_results": {"notes": ["The crystal's relaxation began in space group Pbcm with 24 atoms in the primitive cell, and ended within 0.03 Å of the higher symmetry of space group Cmce.", "Through its 4 O and 4 S, La shares a face with 1 La, edges with 8 La, and corners with 4 La.", "No other structure of this formula was found to lie lower.", "The relaxed crystal is itself among the listed phases, one from the Materials Project, and the Materials Project or the COD lists a sample in its space group.", "No moments survive from a start with parallel spins.", "The band gap is indirect, from the zone-boundary point k = (1, 0, 0) to a point near k = (1, 0.25, 0.26). The least direct gap lies at a point near k = (1, 0.19, 0.19). Here k is in the reciprocal axes of the conventional cell."]}, "run_times": {"relaxation_and_ground_state": ["The learned potential PET-MAD, first guess at the structure, which DFT may not use (24 atoms): 14 s on 4 vCPUs (AMD EPYC).", "r²SCAN single point, 3 runs: from 11 s (12 atoms, 36 k-points, spin-polarised) to 19 s (24 atoms, 18 k-points, spin-polarised) on 4 vCPUs (AMD EPYC), summing to 42 s.", "r²SCAN relaxation, 2 runs (24 atoms): 8 s (18 k-points, 6 steps) and 11 s (100 k-points, 2 steps) on 16 vCPUs (AMD EPYC).", "r²SCAN relaxation (12 atoms, 36 k-points, 2 steps): 7 s on 4 vCPUs (AMD EPYC).", "r²SCAN single point with band energies, 2 runs (12 atoms, 36 k-points): 10 s (bands at 19 k-points) and 13 s (bands at 59 k-points) on 4 vCPUs (AMD EPYC).", "Together these used 11 vCPU-minutes."]}}